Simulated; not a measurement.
{"formula": "CeHo3S6", "space_group": "P2_1/m", "property": "orbital make-up of the electronic states", "method": {"name": "r²SCAN, with Löwdin's projections of the states", "program": "our DFT code", "known_error": "In our tests on 61 crystals, our DFT code and VASP agreed within 0.05 eV on a centre and 1 point on a share nine times in ten, but another choice of orbitals often changes a share by 10 to 60% of itself, and typically moves a centre by 0.1 eV, or by 0.3 for an early metal's d and 0.7 for a metal's p."}, "notes": ["Our DFT code projects the states on free atoms' orbitals, made orthogonal by Löwdin's method, and our own script averages over energy, so counts and shares are approximate.", "A shell's centre is the mean energy of the middle 80% of its filled states, over all its element's atoms, and its marks are the means around their 10% and 90% points. Its count includes its share of the bonds, so a formally empty shell has one too.", "The shares of the highest filled and the lowest empty state are means over any states that are degenerate with them. Those within 0.3 eV can differ, since a flatter band nearby can outweigh that state.", "The rest of the states lies in shells that aren't named, such as most elements' outer s, or in no orbital, as between the atoms. Most metals' empty p shells aren't projected on, so their neighbours' counts and shares take in part of that weight.", "The d shells of Ce and Ho are wide enough to take in part of the neighbours' states, so their weight in the filled states can be too high.", "These states are calculated without spin–orbit coupling, which would split Ce 4f.", "The remaining notes are on the crystal's structure and ground state.", "Ho is calculated as trivalent, with its 4f electrons held in the core, so their moment and levels are left out. Its PAW file is pslibrary's, regenerated with an added f projector that was set by agreement with VASP.", "r²SCAN leaves the 4f electron of trivalent Ce at the Fermi level, which can make an insulator a metal. A partly filled 4f shell has several states in r²SCAN, and a calculation can end in one that is up to 0.1 eV per atom above the lowest.", "Beside the open 4f shell of trivalent Ce, Eu or Yb, the gap in r²SCAN usually opens at the 4f levels, and was 4 to 8 times too narrow in our tests on five oxides.", "r²SCAN can choose the wrong magnetic order, or give one to a crystal that really has none."], "caution": "The crystal's structure or ground state is in some doubt; see the notes after the results.", "structure": {"cell": {"a": 11.041, "b": 3.98, "c": 11.305, "beta": 108.8}, "sites": [["Ce", "2e", 0.0494, 0.25, 0.1944], ["Ho", "2e", 0.1611, 0.25, 0.587], ["Ho", "2e", 0.4422, 0.25, 0.3331], ["Ho", "2e", 0.6792, 0.25, 0.0015], ["S", "2e", 0.1192, 0.25, 0.9631], ["S", "2e", 0.394, 0.25, 0.558], ["S", "2e", 0.478, 0.25, 0.1115], ["S", "2e", 0.7329, 0.25, 0.7714], ["S", "2e", 0.8033, 0.25, 0.2511], ["S", "2e", 0.9178, 0.25, 0.5928]], "relaxed_in": "r²SCAN", "starting_structure": "a calculated one from the Materials Project"}, "values": {"filled_shells": {"Ce 5d": {"electrons_per_atom": 1.7, "centre_eV": null, "lower_mark_eV": null, "upper_mark_eV": -2.0}, "Ce 4f": {"electrons_per_atom": 1.2, "centre_eV": -0.23, "lower_mark_eV": -2.3, "upper_mark_eV": 0.0}, "Ho 5d": {"electrons_per_atom": 1.8, "centre_eV": null, "lower_mark_eV": null, "upper_mark_eV": -2.1}, "S 3p": {"electrons_per_atom": 4.7, "centre_eV": -3.02, "lower_mark_eV": -4.4, "upper_mark_eV": -1.7}}, "shares_within_0.3_eV_of_the_valence_band_top_percent": {"Ce 4f": 97, "S 3p": 1, "Ho 5d": 1, "Ce 5d": 1}, "shares_within_0.3_eV_of_the_conduction_band_bottom_percent": {"Ho 5d": 35, "Ce 5d": 35, "Ce 4f": 16, "S 3p": 9, "the rest": 5}, "shares_of_the_highest_filled_state_percent": {"Ce 4f": 99, "S 3p": 1}, "shares_of_the_lowest_empty_state_percent": {"Ho 5d": 38, "Ce 5d": 38, "S 3p": 10, "Ce 4f": 8, "the rest": 6}, "other_spins_edge_below_the_valence_band_top_eV": 0.84, "other_spins_edge_above_the_conduction_band_bottom_eV": 0.13, "top_and_bottom_have_opposite_spins": false}, "ground_state": {"method": "r²SCAN", "program": "our DFT code", "energy_above_hull_meV_per_atom": 0, "magnetic_order_without_the_4f_moments_of_Ho": "ferromagnetic", "kind_of_order_is_decided_in_this_method": false}, "notes_on_the_results": {"notes": ["Part of Ce 5d lies far down, among the s bands, which pull its lower mark down to −12.4 eV, and can pull its centre too, which comes out at −4.27 eV, so neither is given as a value.", "Part of Ho 5d lies far down, among the s bands, which pull its lower mark down to −12.6 eV, and can pull its centre too, which comes out at −4.46 eV, so neither is given as a value.", "Energies are from the valence-band top, and states are counted down to −12 eV, or −17 for Ce 5d, Ho 5d and S 3p. A shell may have gaps between its marks, so its centre is a mean and needn't be a level. Weight in a distant band can pull a mark far out, and the centre too.", "The remaining notes are on the crystal's structure and ground state.", "The magnetic order is undecided, since the lowest states are too close to rank with confidence.", "The gap depends on the order: in r²SCAN and on the same k-points, another state, with opposed spins and no net moment, has a gap that is 0.06 eV wider."]}, "run_times": {"this_property": ["Our DFT code, r²SCAN single point with density of states, with its SCF unconverged (40 atoms, 36 k-points, 252-point k-mesh for the density of states, spin-polarised): 9.2 min on 16 vCPUs (AMD EPYC).", "Our DFT code, r²SCAN single point with density of states (40 atoms, 36 k-points, 252-point k-mesh for the density of states, spin-polarised): 14 min on 32 vCPUs (AMD EPYC).", "Together these used 10 vCPU-hours."]}}